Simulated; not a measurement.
{"formula": "ScPd4Au3", "space_group": "I4/mmm", "property": "electric field gradients and quadrupole couplings", "method": {"name": "r²SCAN", "program": "our DFT code", "known_error": "These runs use's own PAW data, which differ from the ground state's."}, "notes": ["The gradients are for atoms at rest. Vzz is the tensor's principal value of largest size. A coupling is the size of eQVzz/h, for the isotope's tabulated quadrupole moment Q (Stone, IAEA, INDC(NDS)-0833, 2021). A site's number counts its element's sites in the structure's order.", "Spin–orbit coupling is left out, which can move the gradients at and beside Au. In our tests it moved some heavy elements' by next to nothing, and Bi's in Bi₂Se₃ by over half."], "caution": "Some of these results are doubtful; see the notes after them.", "values": {"sites": {"Sc": {"Vzz_1e21_V_per_m2": 0.07, "asymmetry": 0.0, "isotope": "45Sc", "quadrupole_coupling_size_MHz": 0.396, "highest_NQR_line_MHz": 0.085}, "Pd": {"Vzz_1e21_V_per_m2": -5.1, "asymmetry": 0.31, "isotope": "105Pd", "quadrupole_coupling_size_MHz": 81.4, "highest_NQR_line_MHz": 24.0}, "Au1": {"Vzz_1e21_V_per_m2": -12.2, "asymmetry": 0.0, "Vzz_axis": "along c", "isotope": "197Au", "quadrupole_coupling_size_MHz": 162, "highest_NQR_line_MHz": 81.0}, "Au2": {"Vzz_1e21_V_per_m2": 0.73, "asymmetry": 0.0, "Vzz_axis": "along c", "isotope": "197Au", "quadrupole_coupling_size_MHz": 9.67, "highest_NQR_line_MHz": 4.83}}}, "structure": {"cell": {"a": 4.131, "c": 15.26}, "sites": [["Sc", "2a", 0, 0, 0], ["Pd", "8g", 0, 0.5, 0.1228], ["Au", "2b", 0, 0, 0.5], ["Au", "4e", 0, 0, 0.2521]], "relaxed_in": "r²SCAN", "starting_structure": "a calculated one from the Alexandria database"}, "ground_state": {"method": "r²SCAN", "program": "our DFT code", "energy_above_hull_meV_per_atom": 9, "magnetic_order": "none"}, "notes_on_the_results": {"notes": ["By Löwdin's projections in our DFT code, Au1's d orbitals hold 9.64 electrons, and dxy + dx²−y² − (dxz + dyz)/2 − dz² is −0.03, with z along the axis of Vzz; Au2's d orbitals hold 9.75 electrons, and dxy + dx²−y² − (dxz + dyz)/2 − dz² is +0.01, with z along the axis of Vzz. These counts move charge from anions to cations, so they compare only between sites with like neighbours, and to about 0.03 electron. A positive imbalance makes Vzz more positive, but uneven p orbitals, which aren't counted, often outweigh it.", "The gradient at Pd is what is left of large parts that cancel. In our repeats of gradients over 0.3 × 10²¹ V/m² that passed our other checks, our DFT code's and VASP's sizes differed by over a quarter at 3 of 36 sites of Pd.", "The gradient at Au1 and Au2 is less sure than the known error says. Those of linear gold(I) were 11 to 38% too small, and those of square-planar gold(III) up to 1.9 mm/s off, most of all where the measured one is near zero.", "At Sc and Pd, a coarser mesh of k-points may change the gradient by up to a quarter, or by 0.04 × 10²¹ V/m² where it is small."]}, "run_times": {"this_property": ["Our DFT code, r²SCAN single point with electric field gradients (8 atoms, 3,087 k-points): 37 s on 4 vCPUs (Intel Xeon).", "Our DFT code, r²SCAN single point with electric field gradients on a coarser k-mesh as a check (8 atoms, 1,728 k-points): 54 s on 4 vCPUs (Intel Xeon).", "Our DFT code, r²SCAN single point (8 atoms, 800 k-points): 22 s on 4 vCPUs (AMD EPYC).", "Together these used 7.5 vCPU-minutes."]}}